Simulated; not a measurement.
{"formula": "RbKAgF6", "space_group": "Cm", "property": "relaxed structure and formation energy", "method": {"name": "r²SCAN", "program": "dft", "known_error": "On oxides and halides in our tests, it missed measured formation enthalpies by 0.07 eV per atom and volumes by 1% on average. Its competing phases and elements may have used any of our builds. Put on one zero, their energies agreed within 0.13 meV per atom in nine of ten, but about one magnetic run in fifty ended in another state."}, "notes": ["A learned potential took the relaxation's first steps, and DFT finished it. No distortion of lower symmetry was looked for, except any that an order of spins or orbitals brings, so the crystal may be unstable against one.", "The hull is built from a list of measured and predicted phases of these elements, in the same method. Most of those were relaxed by a learned potential and then loosely by DFT, which in a few left the potential's cell as it was.", "In our tests the cohesive energies of 22 transition metals missed by 0.4 eV per atom on average, and a compound carries its elements' errors in proportion.", "A label such as F1 counts that element's sites, in the structure's order.", "The formation energy is relative to bcc Rb, bcc K, fcc Ag and F₂ molecules.", "Our list of phases has no other structure of this formula, so none was compared.", "Its gap is called direct or indirect in the zone of the magnetic cell, which is twice as large as the crystal's primitive cell and folds its bands.", "r²SCAN can choose the wrong magnetic order, or give one to a crystal that really has none."], "caution": "Some of these results are doubtful; see the notes after them.", "structure": {"cell": {"a": 10.416, "b": 5.764, "c": 4.718, "beta": 90.13}, "sites": [["Rb", "2a", 0, 0, 0], ["K", "2a", 0.3441, 0, 0.5614], ["Ag", "2a", 0.6709, 0, 0.2842], ["F", "2a", 0.4946, 0, 0.0638], ["F", "2a", 0.844, 0, 0.5115], ["F", "4b", 0.0966, 0.259, 0.5138], ["F", "4b", 0.2466, 0.2573, 0.0585]], "relaxed_in": "r²SCAN", "before_relaxation": {"source": "a calculated one from the Alexandria database", "space_group": "Cm", "cell": {"a": 10.657, "b": 5.912, "c": 4.878, "beta": 90.94}, "sites": [["Rb", "2a", 0, 0, 0], ["K", "2a", 0.3466, 0, 0.5505], ["Ag", "2a", 0.6718, 0, 0.2847], ["F", "2a", 0.4945, 0, 0.0634], ["F", "2a", 0.8466, 0, 0.5102], ["F", "4b", 0.098, 0.2592, 0.5098], ["F", "4b", 0.2467, 0.2579, 0.0628]]}}, "values": {"formation_energy_eV_per_atom": -2.013, "energy_above_hull_meV_per_atom": 4, "cohesive_energy_eV_per_atom": 3.1, "band_gap_eV": 0.66, "gap_is_direct": false, "least_direct_gap_eV": 0.68, "density_g_per_cm3": 4.06, "volume_Å3_per_atom": 15.74, "magnetic_order": "antiferromagnetic", "kind_of_order_is_decided_in_this_method": true, "net_moment_μB_per_formula_unit": 0.0, "dimensions_of_bonding": 3, "is_polar": true, "nearest_neighbours_Å": {"Ag–F": 1.92, "Rb–F": 2.82, "K–F": 2.83}, "neighbours": {"Rb": "12 F at 2.82 to 3.02 Å [RbF₁₂ anticuboctahedron]", "K": "12 F at 2.83 to 2.99 Å [KF₁₂ anticuboctahedron]", "Ag": "6 F at 1.92 to 2.11 Å [AgF₆ octahedron, angles 86 to 95°]", "F1, F2, F3 and F4": "1 Ag at 1.92 to 2.11 Å, 2 K at 2.83 to 2.99 Å and 2 Rb at 2.82 to 3.02 Å"}, "shortest_distances_of_other_pairs_Å": {"K–Ag": 3.64, "Rb–Ag": 3.64, "Rb–K": 3.9}, "lowest_mixture_of_other_formulas": [{"formula": "K2AgF6", "space_group": "C2/m", "share_of_atoms": 0.5, "formation_energy_eV_per_atom": -2.013, "structure_is_from": "Alexandria"}, {"formula": "Rb2AgF6", "space_group": "C2/m", "share_of_atoms": 0.5, "formation_energy_eV_per_atom": -2.02, "structure_is_from": "OQMD"}], "energy_above_that_mixture_meV_per_atom": 4}, "notes_on_the_results": {"notes": ["The relaxed crystal is itself among the listed phases, one from Alexandria.", "Without a U, the gap in r²SCAN of a compound with moments on an open d shell can be several times too narrow."]}, "run_times": {"relaxation_and_ground_state": ["The learned potential PET-MAD, first guess at the structure, which DFT may not use (9 atoms): 17 s on 4 vCPUs (AMD EPYC).", "r²SCAN single point, 10 runs: from 11 s (9 atoms, 90 k-points, light settings) to 35 s (9 atoms, 128 k-points, spin-polarised, light settings) on 4 vCPUs, summing to 3.2 min.", "r²SCAN single point, 4 runs (spin-polarised): from 9 s (9 atoms, 256 k-points) to 26 s (18 atoms, 64 k-points, light settings) on 16 vCPUs, summing to 66 s.", "r²SCAN relaxation (9 atoms, 120 k-points, spin-polarised, 8 steps): 10 s on 16 vCPUs (AMD EPYC).", "r²SCAN single point with band energies, 2 runs (18 atoms, 128 k-points, spin-polarised): 15 s (bands at 31 k-points) and 91 s (bands at 149 k-points) on 16 vCPUs.", "Together these used 63 vCPU-minutes."]}}